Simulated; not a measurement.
{"formula": "C6H8N4", "space_group": "Pna2_1", "property": "band gap", "method": {"name": "HSE06, without phonons or spin–orbit coupling, but for the values that name the coupling", "program": "dft", "known_error": ""}, "notes": ["HSE06's band edges were sought on its k-mesh, at points where the ground state's bands lie at or near their edges, and where its own levels pointed to a narrower gap. So a place that symmetry doesn't fix is usually taken from those bands, and is only rough.", "Coordinates of k are in the reciprocal axes of the conventional cell."], "values": {"band_gap_eV": 2.12, "gap_type": "indirect", "valence_top_at": "near k = (0, 0.42, 0)", "conduction_bottom_at": "zone-boundary point k = (0, 0.5, 0.5)", "least_direct_gap_eV": 2.15, "least_direct_gap_at": "near k = (0, 0.42, 0)", "band_gap_with_spin_orbit_eV": 2.12}, "structure": {"cell": {"a": 10.637, "b": 7.703, "c": 7.069}, "sites": [["C", "4a", 0.0052, 0.1479, 0], ["C", "4a", 0.0571, 0.3076, 0.0344], ["C", "4a", 0.0672, 0.99, 0.0474], ["C", "4a", 0.1787, 0.3203, 0.1382], ["C", "4a", 0.1941, 0.0029, 0.1365], ["C", "4a", 0.242, 0.1629, 0.1834], ["H", "4a", 0.0411, 0.5744, 0.0129], ["H", "4a", 0.0636, 0.1557, 0.4549], ["H", "4a", 0.0852, 0.8602, 0.4299], ["H", "4a", 0.0762, 0.5458, 0.4006], ["H", "4a", 0.1576, 0.3569, 0.7238], ["H", "4a", 0.1681, 0.6726, 0.755], ["H", "4a", 0.2152, 0.736, 0.1413], ["H", "4a", 0.1965, 0.9661, 0.7467], ["N", "4a", 0.0054, 0.4565, 0.9748], ["N", "4a", 0.0233, 0.8351, 0.0163], ["N", "4a", 0.2188, 0.4756, 0.1795], ["N", "4a", 0.2448, 0.3539, 0.6676]], "relaxed_in": "r²SCAN+rVV10", "starting_structure": "a measured one from the Crystallography Open Database"}, "ground_state": {"method": "r²SCAN+rVV10", "program": "dft", "energy_above_hull_meV_per_atom": 161, "band_gap_eV": 1.42, "magnetic_order": "none"}, "notes_on_the_results": {"notes": ["Spin–orbit coupling doesn't change the gap in r²SCAN on this structure, and so is taken not to change HSE06's."]}, "run_times": {"this_property": ["HSE06 single point with band energies (72 atoms, 36 k-points, bands at 7 k-points): 1.9 min on 32 vCPUs (Intel Xeon).", "r²SCAN single point, 2 runs (72 atoms): 11 s (24 k-points) and 14 s (72 k-points) on 16 vCPUs (AMD EPYC).", "r²SCAN single point with band energies, 3 runs (72 atoms, 24 k-points): from 26 s (bands at 44 k-points) to 40 s (bands at 7 k-points) on 16 vCPUs, summing to 1.7 min.", "r²SCAN+SOC single point with band energies (72 atoms, 24 k-points, with a search for the band edges over many further k-points): 2.1 min on 16 vCPUs (AMD EPYC).", "Together these used 2.1 vCPU-hours.", "Of these, the runs added for a study of the band edges with spin–orbit coupling (methods run: r²SCAN, r²SCAN+SOC) used 67 vCPU-minutes.", "A calculation may also rest on runs that weren't added for it."]}}